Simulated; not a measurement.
{"formula": "KPb2MoF8", "space_group": "P2/m", "property": "relaxed structure and formation energy", "method": {"name": "r²SCAN+U (U = 2.7 eV on Mo)", "program": "dft", "known_error": "On oxides and halides with a U in our tests, it missed measured formation enthalpies by 0.03 eV per atom and volumes by 1% on average. Its competing phases and elements may have used any of our builds. Put on one zero, their energies agreed within 0.13 meV per atom in nine of ten, but about one magnetic run in fifty ended in another state."}, "notes": ["A learned potential took the relaxation's first steps, and DFT finished it. No distortion of lower symmetry was looked for, except any that an order of spins or orbitals brings, so the crystal may be unstable against one.", "The values with spin–orbit coupling rest on a further run, with no atom moved and the spins started along c. All the others leave it out. In our tests on four compounds of Pb, formation energies lay 0.12 eV per atom below measured enthalpies on average without the coupling, and 0.03 below with it.", "The hull is built from a list of measured and predicted phases of these elements, in the same method. Most of those were relaxed by a learned potential and then loosely by DFT, which in a few left the potential's cell as it was.", "The energies of the metals with a U, and of O₂, F₂ and Cl₂, each have a shift that is fitted to measured formation enthalpies.", "In our tests on fluorides of Cr and Co, the method favoured the metal's higher valence by about 0.2 eV per metal atom, which bears on the energy above the hull.", "A label such as F1 counts that element's sites, in the structure's order.", "The formation energy is relative to bcc K, fcc Pb, Mo's fitted energy and F₂'s fitted energy.", "Our list of phases has no other structure of this formula, so none was compared.", "Its gap is called direct or indirect in the zone of the magnetic cell, which is twice as large as the crystal's primitive cell and folds its bands.", "The gap in r²SCAN+U may be too narrow, but a U on Mo or W can also open a gap in a crystal that is really a metal.", "r²SCAN+U can choose the wrong magnetic order, or give one to a crystal that really has none."], "values": {"formation_energy_eV_per_atom": -2.714, "energy_above_hull_meV_per_atom": 32, "band_gap_eV": 3.55, "gap_is_direct": true, "least_direct_gap_eV": 3.55, "density_g_per_cm3": 5.94, "volume_Å3_per_atom": 16.34, "magnetic_order": "antiferromagnetic", "kind_of_order_is_decided_in_this_method": true, "net_moment_μB_per_formula_unit": 0.0, "formation_energy_with_spin_orbit_eV_per_atom": -2.65, "band_gap_with_spin_orbit_eV": 3.25, "dimensions_of_bonding": 3, "is_polar": false, "nearest_neighbours_Å": {"Mo–F": 2.07, "Pb–F": 2.4, "K–F": 2.6}, "neighbours": {"K": "8 F (2 at 2.60, 2 at 2.71 and 4 at 2.75 Å) [distorted KF₈ cube]", "Pb": "8 F at 2.40 to 2.73 Å [distorted PbF₈ cube]", "Mo": "6 F (2 at 2.07 and 4 at 2.10 Å) [MoF₆ octahedron, angles 77 to 103°]", "F1": "2 Pb at 2.40 Å and 2 K at 2.60 and 2.71 Å", "F2": "1 Mo at 2.07 Å and 2 Pb at 2.57 Å", "F3": "1 Mo at 2.10 Å, 2 Pb at 2.62 and 2.73 Å and 1 K at 2.75 Å"}, "shortest_distances_of_other_pairs_Å": {"Pb–Mo": 3.93, "K–Pb": 3.94, "Pb–Pb": 3.94, "K–Mo": 3.96}, "lowest_mixture_of_other_formulas": [{"formula": "PbF2", "space_group": "Fm-3m", "share_of_atoms": 0.5, "formation_energy_eV_per_atom": -2.571, "structure_is_from": "the Materials Project"}, {"formula": "KMoF4", "space_group": "Cmcm", "share_of_atoms": 0.5, "formation_energy_eV_per_atom": -2.921, "structure_is_from": "our own calculations"}], "energy_above_that_mixture_meV_per_atom": 32}, "structure": {"cell": {"a": 4.369, "b": 7.922, "c": 5.699, "beta": 96.01}, "sites": [["K", "1a", 0, 0, 0], ["Pb", "2l", 0.5, 0.2511, 0.5], ["Mo", "1b", 0, 0.5, 0], ["F", "2m", 0.4796, 0, 0.7338], ["F", "2n", 0.4161, 0.5, 0.2108], ["F", "4o", 0.0522, 0.3002, 0.7641]], "relaxed_in": "r²SCAN+U (U = 2.7 eV on Mo)", "before_relaxation": {"source": "a calculated one from the Alexandria database", "space_group": "P2/m", "cell": {"a": 4.443, "b": 8.031, "c": 5.787, "beta": 95.31}, "sites": [["K", "1a", 0, 0, 0], ["Pb", "2l", 0.5, 0.2506, 0.5], ["Mo", "1b", 0, 0.5, 0], ["F", "2m", 0.4911, 0, 0.7333], ["F", "2n", 0.414, 0.5, 0.2124], ["F", "4o", 0.055, 0.2992, 0.7634]]}}, "notes_on_the_results": {"notes": ["Through its 8 F, Pb shares edges with 4 Pb and 2 Mo, and corners with 2 Mo. Through its 6 F, Mo shares edges with 4 Pb, and corners with 4 Pb. That count leaves out K.", "Occupations of the d shells' natural orbitals, out of 1 for each spin, with U = 2.7 eV on Mo: Mo, majority 0.99, 0.98, 0.97, 0.23 × 2 and minority 0.20 × 2, 0.09, 0.08 × 2."]}, "run_times": {"relaxation_and_ground_state": ["The learned potential PET-MAD, first guess at the structure, which DFT may not use (12 atoms): 9 s on 4 vCPUs (AMD EPYC).", "r²SCAN+U single point, 11 runs: from 12 s (12 atoms, 36 k-points, light settings) to 32 s (12 atoms, 48 k-points, spin-polarised) on 4 vCPUs (Intel Xeon), summing to 4.3 min.", "r²SCAN+U single point, 3 runs (spin-polarised): from 13 s (12 atoms, 216 k-points) to 45 s (24 atoms, 120 k-points) on 16 vCPUs (Intel Xeon), summing to 84 s.", "r²SCAN+U relaxation (12 atoms, 48 k-points, spin-polarised, 6 steps): 15 s on 16 vCPUs (Intel Xeon).", "r²SCAN+U single point with band energies, 3 runs (24 atoms, spin-polarised): from 13 s (16 k-points, bands at 8 k-points) to 62 s (120 k-points, bands at 64 k-points) on 16 vCPUs (Intel Xeon), summing to 2.0 min.", "r²SCAN+U+SOC single point with band energies, 2 runs (24 atoms, 16 k-points): 50 s (bands at 8 k-points) and 76 s (with a search for the band edges over many further k-points) on 16 vCPUs (Intel Xeon).", "Together these used 1.8 vCPU-hours."]}}